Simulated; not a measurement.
{"material": "GaN with Ca on 4.17% of the cation sites and Nb on 2.08% of the cation sites, stress-free", "series": ["GaN with 2 X on cation sites and 1 Nb on cation sites, in a cell of 48 formula units, stress-free: the element X changes", "GaN with 2 Ca on cation sites and 1 X on cation sites, in a cell of 48 formula units, stress-free: the element X changes", "GaN with 2n Ca on cation sites and n Nb on cation sites, in a cell of 48 formula units, stress-free: the number n changes"], "method": "Plane-wave PAW DFT in our DFT code, with static nuclei, in a neutral periodic cell of 48 formula units, Ga45Ca2NbN48. Structures were searched with the learned potential PET-MAD, which also proposed the steps, and relaxed on r²SCAN+rVV10's forces at the k-point (¼, ¼, ¼). Values in r²SCAN, PBEsol and LDA are each relaxed again in that functional, on its own lattice, and HSE06's are single points on the r²SCAN+rVV10 structures. Energies, gaps and charges are taken on four k-points that include Γ, after a search for lower electronic states, which also tries spin in the main method, and in the others if the gap is narrow. A gap is between the last filled and the first empty level there, a defect's included. The smooth cutoff is centred at 570 eV, or 510 eV in HSE06. The cell's size and c/a are free, and it keeps its hexagonal or cubic shape. The cations are in one fixed quasi-random arrangement. Coordinations are Hoppe's effective ones, with their weighted bond lengths. The layered structure is the wurtzite's own cell, relaxed with each column's mean buckling held at zero, so it needn't be a minimum. Rock salt and zinc blende have a quasi-random arrangement of their own. Two cells' levels are lined up by the mean electrostatic potential at their N atoms. There is no vibrational, surface or interface energy.", "known_errors": ["The checks against measurements give mean differences, for r²SCAN+rVV10 unless another method is named. Our marks were set beforehand. A value's is in brackets, and changes between compositions or stresses have to be within 50% of their size, with 80% going the right way.", "The lattice constant a, against AlScN and GaScN films: 0.8% off on 13 values (mark 1%); the changes are 31% off; 9 of 9 go the right way. This met our marks.", "The ratio c/a, against AlScN, AlBN, GaScN and ZnMgO films: 0.9% off on 20 values (mark 1.5%); the changes are 33% off; 12 of 12 go the right way. This met our marks.", "The HSE06 gap, against AlScN, AlBN, AlYN and ZnMgO films: 12% off on 13 values (mark 10%); the changes are 39% off; 7 of 8 go the right way. This missed our marks.", "The dopant's share past which rock salt is lower than wurtzite, against where it first appears in films: 33% off on 4 values (mark 25%). This missed our marks. It's 49% against 35 to 40% in AlScN, 37% against 58% in ZnMgO, and 19% against 30% in AlCrN.", "Other dopants weren't checked, nor the effects of vacancies or strain.", "VASP's r²SCAN+rVV10 differs by 1% on 7 energies (of 339 meV per formula unit on average).", "In undoped crystals, on 33 energies (of 350 meV per formula unit on average), the differences from the RPA are 3% for r²SCAN+rVV10, 5% for r²SCAN, 9% for PBEsol, 6% for LDA and 4% for HSE06.", "A doped cell's stress-free phases are searched twice, the second time harder. So a lower form may remain.", "Another quasi-random arrangement of the dopants changed 36 energies between phases by 5% on average, and 27 meV per formula unit at most."], "energy_over_the_wurtzite_phase_meV_per_formula_unit": {"layered hexagonal (held flat)": {"r²SCAN+rVV10": 424.0, "r²SCAN": 431.2, "PBEsol": 401.1, "LDA": 415.2, "HSE06": 427.4, "methods_agree_on_the_sign": "yes"}, "rock salt": {"r²SCAN+rVV10": 768.8, "r²SCAN": 824.4, "PBEsol": 734.6, "LDA": 747.7, "HSE06": 835.6, "methods_agree_on_the_sign": "yes"}, "zinc blende": {"r²SCAN+rVV10": 31.1, "r²SCAN": 31.3, "PBEsol": 27.7, "LDA": 27.5, "HSE06": 36.1, "methods_agree_on_the_sign": "yes"}}, "lowest_of_these": {"r²SCAN+rVV10": "wurtzite", "r²SCAN": "wurtzite", "PBEsol": "wurtzite", "LDA": "wurtzite", "HSE06": "wurtzite"}, "changes": {"from": "GaN, stress-free", "the layered hexagonal (held flat) phase's energy over the wurtzite phase's, in meV per formula unit": {"r²SCAN+rVV10": -66.2, "r²SCAN": -64.2, "PBEsol": -67.0, "LDA": -71.8, "HSE06": -62.3, "methods_agree_on_the_sign": "yes"}, "the rock salt phase's energy over the wurtzite phase's, in meV per formula unit": {"r²SCAN+rVV10": -122.5, "r²SCAN": -122.7, "PBEsol": -125.9, "LDA": -132.9, "HSE06": -119.5, "methods_agree_on_the_sign": "yes"}, "the zinc blende phase's energy over the wurtzite phase's, in meV per formula unit": {"r²SCAN+rVV10": 17.4, "r²SCAN": 17.3, "PBEsol": 16.1, "LDA": 16.7, "HSE06": 17.2, "methods_agree_on_the_sign": "yes"}, "the wurtzite phase's gap, in eV": {"r²SCAN+rVV10": -0.19, "r²SCAN": -0.19, "PBEsol": -0.18, "LDA": -0.2, "HSE06": -0.15, "methods_agree_on_the_sign": "yes"}, "the wurtzite phase's last filled and first empty levels, in eV": {"HSE06": [0.04, -0.12]}}, "phases": {"wurtzite": {"search": "PET-MAD relaxed 51 starts, of which 51 kept this phase, and r²SCAN+rVV10 refined 2.", "r²SCAN+rVV10": {"a_A": 3.208, "c_A": 5.202, "c_over_a": 1.622, "mean_u": 0.3777, "least_and_most_buckling_of_a_column_A": [0.48, 0.69], "volume_per_cation_site_A3": 23.18, "by_element": {"Ga": {"coordination": 4.0, "bond_A": 1.947, "bader_charge_e": 1.66}, "Ca": {"coordination": 4.0, "bond_A": 2.236, "bader_charge_e": 1.44}, "Nb": {"coordination": 4.0, "bond_A": 1.952, "bader_charge_e": 2.38}, "N": {"coordination": 3.9, "bond_A": 1.951, "bader_charge_e": -1.67}}}, "r²SCAN": {"a_A": 3.215, "c_A": 5.213}, "PBEsol": {"a_A": 3.213, "c_A": 5.212}, "LDA": {"a_A": 3.183, "c_A": 5.166}, "gap_eV": {"r²SCAN+rVV10": 2.18, "r²SCAN": 2.17, "PBEsol": 1.71, "LDA": 1.93, "HSE06": 3.11}}, "layered hexagonal (held flat)": {"r²SCAN+rVV10": {"a_A": 3.338, "c_A": 4.686, "c_over_a": 1.404, "mean_u": 0.5, "least_and_most_buckling_of_a_column_A": [0.0, 0.0], "volume_per_cation_site_A3": 22.61, "by_element": {"Ga": {"coordination": 3.6, "bond_A": 1.95, "bader_charge_e": 1.7}, "Ca": {"coordination": 4.6, "bond_A": 2.242, "bader_charge_e": 1.42}, "Nb": {"coordination": 4.0, "bond_A": 1.978, "bader_charge_e": 2.4}, "N": {"coordination": 3.6, "bond_A": 1.955, "bader_charge_e": -1.7}}}, "r²SCAN": {"a_A": 3.339, "c_A": 4.726}, "PBEsol": {"a_A": 3.344, "c_A": 4.695}, "LDA": {"a_A": 3.315, "c_A": 4.646}, "gap_eV": {"r²SCAN+rVV10": 1.81, "r²SCAN": 1.77, "PBEsol": 1.34, "LDA": 1.59, "HSE06": 2.62}, "last_filled_and_first_empty_levels'_shifts_from_the_wurtzite_phase_eV": {"HSE06": [0.48, -0.01]}}, "rock salt": {"search": "PET-MAD relaxed 51 starts, of which 51 kept this phase, and r²SCAN+rVV10 refined 2.", "r²SCAN+rVV10": {"a_A": 4.247, "volume_per_cation_site_A3": 19.16, "by_element": {"Ga": {"coordination": 5.9, "bond_A": 2.111, "bader_charge_e": 1.74}, "Nb": {"coordination": 5.9, "bond_A": 2.098, "bader_charge_e": 2.52}, "Ca": {"coordination": 6.0, "bond_A": 2.296, "bader_charge_e": 1.43}, "N": {"coordination": 5.8, "bond_A": 2.115, "bader_charge_e": -1.75}}}, "r²SCAN": {"a_A": 4.257}, "PBEsol": {"a_A": 4.257}, "LDA": {"a_A": 4.218}, "gap_eV": {"r²SCAN+rVV10": 1.02, "r²SCAN": 1.0, "PBEsol": 0.44, "LDA": 0.47, "HSE06": 1.78}, "last_filled_and_first_empty_levels'_shifts_from_the_wurtzite_phase_eV": {"HSE06": [0.11, -1.22]}}, "zinc blende": {"search": "PET-MAD relaxed 51 starts, of which 51 kept this phase, and r²SCAN+rVV10 refined 2.", "r²SCAN+rVV10": {"a_A": 4.528, "volume_per_cation_site_A3": 23.2, "by_element": {"Ga": {"coordination": 4.0, "bond_A": 1.948, "bader_charge_e": 1.65}, "Nb": {"coordination": 4.0, "bond_A": 1.951, "bader_charge_e": 2.37}, "Ca": {"coordination": 4.0, "bond_A": 2.221, "bader_charge_e": 1.43}, "N": {"coordination": 3.9, "bond_A": 1.952, "bader_charge_e": -1.65}}}, "r²SCAN": {"a_A": 4.538}, "PBEsol": {"a_A": 4.535}, "LDA": {"a_A": 4.493}, "gap_eV": {"r²SCAN+rVV10": 1.6, "r²SCAN": 1.59, "PBEsol": 1.17, "LDA": 1.38, "HSE06": 2.49}, "last_filled_and_first_empty_levels'_shifts_from_the_wurtzite_phase_eV": {"HSE06": [0.42, -0.19]}}}, "r²SCAN+rVV10_structure_of_the_wurtzite_phase": {"cell_A": [[9.623, 0.0, 0.0], [0.0, 11.112, 0.0], [0.0, 0.0, 10.404]], "fractional_positions": {"Ga": "0.9996 0.0019 0.0004; 0.1659 0.2512 0.9983; 0.0013 0.1675 0.2506; 0.1648 0.4155 0.2509; 0.0006 0.9999 0.5002; 0.1667 0.2556 0.4994; 0.0005 0.1680 0.7487; 0.1650 0.4181 0.7490; 0.0003 0.4993 0.9989; 0.1657 0.7492 0.9997; 0.0051 0.6639 0.2530; 0.1631 0.9154 0.2496; 0.9978 0.4987 0.5029; 0.1626 0.7497 0.5012; 0.0003 0.6647 0.7488; 0.1631 0.9160 0.7559; 0.3324 0.0001 0.9988; 0.5013 0.2500 0.0034; 0.3310 0.1707 0.2469; 0.4949 0.4126 0.2535; 0.4997 0.2490 0.4967; 0.3325 0.1613 0.7534; 0.3331 0.4998 0.0037; 0.4979 0.7493 0.9935; 0.3271 0.6657 0.2526; 0.5019 0.9209 0.2494; 0.3281 0.5026 0.4988; 0.4981 0.7508 0.5026; 0.3280 0.6684 0.7479; 0.4998 0.9163 0.7541; 0.6679 0.0006 0.9994; 0.8331 0.2487 0.9981; 0.6680 0.1662 0.2507; 0.8397 0.4115 0.2515; 0.6693 0.9981 0.5009; 0.8335 0.2472 0.5008; 0.6656 0.1611 0.7474; 0.8354 0.4167 0.7494; 0.6674 0.4980 0.9975; 0.8362 0.7518 0.9938; 0.8356 0.9239 0.2531; 0.6727 0.4967 0.5015; 0.8395 0.7543 0.5029; 0.6708 0.6688 0.7483; 0.8361 0.9183 0.7498", "Ca": "0.3349 0.0046 0.4998; 0.4984 0.4132 0.7445", "Nb": "0.6677 0.6683 0.2480", "N": "0.9992 0.0021 0.1873; 0.1635 0.2517 0.1850; 0.0010 0.1671 0.4388; 0.1614 0.4210 0.4367; 0.0005 0.0020 0.6892; 0.1676 0.2504 0.6891; 0.9998 0.1672 0.9372; 0.1670 0.4179 0.9387; 0.9991 0.5004 0.1874; 0.1655 0.7482 0.1871; 0.9965 0.6631 0.4393; 0.1466 0.9058 0.4308; 0.9991 0.4988 0.6899; 0.1621 0.7527 0.6896; 0.9995 0.6657 0.9383; 0.1633 0.9154 0.9450; 0.3326 0.9996 0.1909; 0.5030 0.2488 0.1907; 0.3306 0.1927 0.4260; 0.5025 0.4214 0.4426; 0.3301 0.9941 0.7150; 0.4984 0.2225 0.6778; 0.3336 0.1684 0.9433; 0.5004 0.4175 0.9614; 0.3315 0.5005 0.1933; 0.4981 0.7476 0.1865; 0.3327 0.6697 0.4380; 0.5228 0.9043 0.4295; 0.3110 0.5119 0.6799; 0.5006 0.7487 0.6900; 0.3321 0.6663 0.9384; 0.5021 0.9155 0.9439; 0.6691 0.0003 0.1866; 0.8337 0.2491 0.1869; 0.6684 0.1647 0.4372; 0.8349 0.4131 0.4370; 0.6688 0.9943 0.6894; 0.8319 0.2494 0.6889; 0.6665 0.1661 0.9374; 0.8334 0.4160 0.9395; 0.6697 0.5008 0.1936; 0.8357 0.7518 0.1885; 0.6707 0.6657 0.4341; 0.8348 0.9176 0.4390; 0.6886 0.5117 0.6815; 0.8366 0.7533 0.6893; 0.6681 0.6668 0.9413; 0.8343 0.9173 0.9388"}}, "run_times": ["one phase's search with PET-MAD, and its r²SCAN+rVV10 relaxations in our DFT code, 6 runs (96 atoms): 84 to 314 s each on 8 vCPUs (AMD EPYC, Intel Xeon).", "one route's r²SCAN+rVV10 relaxations and elastic bands in our DFT code, with starts and steps from PET-MAD (96 atoms): 992 s on 8 vCPUs (Intel Xeon).", "r²SCAN+rVV10 single points in our DFT code, with a search for lower electronic states and Bader charges (96 atoms): 785 s on 8 vCPUs (AMD EPYC 9755).", "the phases, bands and saddle relaxed again in r²SCAN, in our DFT code, with steps from PET-MAD (96 atoms): 540 s on 8 vCPUs (Intel Xeon).", "r²SCAN single points in our DFT code, with a search for lower electronic states (96 atoms): 360 s on 8 vCPUs (AMD EPYC 9755).", "the phases, bands and saddle relaxed again in PBEsol, in our DFT code, with steps from PET-MAD (96 atoms): 382 s on 8 vCPUs (AMD EPYC).", "PBEsol single points in our DFT code, with a search for lower electronic states (96 atoms): 359 s on 8 vCPUs (Intel Xeon).", "the phases, bands and saddle relaxed again in LDA, in our DFT code, with steps from PET-MAD (96 atoms): 400 s on 8 vCPUs (Intel Xeon).", "LDA single points in our DFT code, with a search for lower electronic states (96 atoms): 188 s on 8 vCPUs (Intel Xeon).", "HSE06 single points in our DFT code, with a search for lower electronic states (96 atoms): 61 s on one H100."]}